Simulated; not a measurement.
{"formula": "Rh2CuSn2", "space_group": "Pmma", "property": "Mössbauer parameters", "of": {"nucleus": "119Sn"}, "method": {"name": "r²SCAN", "program": "dft", "known_error": "In our tests its isomer shifts missed 27 measured ones by 0.12 mm/s on average, and its splittings were typically a quarter off, and too large for tin(II)."}, "notes": ["The parameters are for atoms at rest. Velocities are for the γ ray of 23.87 keV. The splitting has the sign of eQVzz, for the excited level's tabulated quadrupole moment Q of −132 mb (Stone, IAEA, INDC(NDS)-0833, 2021). A site's number counts its element's sites in the structure's order.", "The isomer shift is against CaSnO₃ or SnO₂, from the density at the nucleus by a straight line that is fitted to the measured shifts of 27 sites. How well it ranks similar crystals hasn't been tested.", "Spin–orbit coupling is left out, which can move the gradients at and beside Sn. In our tests it moved some heavy elements' by next to nothing, and Bi's in Bi₂Se₃ by over half."], "structure": {"cell": {"a": 5.5, "b": 4.142, "c": 7.527}, "sites": [["Rh", "2a", 0, 0, 0], ["Rh", "2e", 0.25, 0, 0.354], ["Cu", "2d", 0, 0.5, 0.5], ["Sn", "2e", 0.25, 0, 0.6975], ["Sn", "2f", 0.25, 0.5, 0.133]], "relaxed_in": "r²SCAN", "starting_structure": "a calculated one, made by putting other elements into a structure from the Materials Project or the Crystallography Open Database and relaxing it with the learned potential PET-OMat"}, "values": {"sites": {"Sn1": {"isomer_shift_mm_per_s": 1.69, "quadrupole_splitting_mm_per_s": -2.18, "Vzz_1e21_V_per_m2": 24.3, "asymmetry": 0.72, "Vzz_axis": "along b"}, "Sn2": {"isomer_shift_mm_per_s": 1.63, "quadrupole_splitting_mm_per_s": 1.77, "Vzz_1e21_V_per_m2": -20.9, "asymmetry": 0.36, "Vzz_axis": "along b"}}, "mean_isomer_shift_mm_per_s": 1.66}, "ground_state": {"method": "r²SCAN", "program": "dft", "energy_above_hull_meV_per_atom": 31, "magnetic_order": "none"}, "notes_on_the_results": {"notes": ["By Löwdin's projections, Sn1's valence shell holds 1.43 s and 2.70 p electrons, of which the p orbital along the axis of Vzz holds 0.81 electrons, and the two across it 0.95 each on average; Sn2's valence shell holds 1.37 s and 2.65 p electrons, of which the p orbital along the axis of Vzz holds 0.98 electrons, and the two across it 0.83 each on average. These counts move charge from anions to cations, so they compare only between sites with like neighbours, and to about 0.03 electron. In our tests an imbalance of under 0.2 electron followed the gradient poorly. In a few test crystals an s electron was worth about +3.6 mm/s of shift, and a p electron −0.4."]}, "run_times": {"this_property": ["r²SCAN single point with electric field gradients, 2 runs (10 atoms): 19 s (1,056 k-points) and 31 s (2,288 k-points) on 16 vCPUs (AMD EPYC).", "r²SCAN single point (10 atoms, 540 k-points): 51 s on 4 vCPUs (AMD EPYC).", "Together these used 17 vCPU-minutes."]}}